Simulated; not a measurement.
{"formula": "Ag2TeS3", "space_group": "Cmc2_1", "property": "surface energy and band edges", "of": {"face": "(0 1 0)", "termination": "Ag2S2, with S at 0.35 Å beneath it as cut"}, "method": {"name": "r²SCAN+rVV10 on a slab, with HSE06 for the band edges that are marked so", "program": "dft", "known_error": "In our tests on ten faces, ionisation energies were on average 0.4 eV off in HSE06 and 0.8 in r²SCAN, and up to 1.1 and 1.7 too low (MgO), and seven faces' affinities 0.3 and 0.4 eV off on average, and up to 0.9 and 1.2; the surface energy is untested."}, "notes": ["The band edges are the crystal's own, and leave out the face's states in the gap.", "The cut breaks 5.7 Ag–S (2.52 Å) bonds per nm², for the two new faces together.", "The slab is bare and stoichiometric. A learned potential (PET-OMat) chose its cut and starting positions, from which r²SCAN+rVV10 relaxed it, with its middle held. A reconstruction may have been missed.", "The values leave out spin–orbit coupling.", "The remaining notes are on the crystal's structure and ground state.", "r²SCAN+rVV10 puts Cu's and Ag's filled d levels too high, so such a compound's gap is typically 0.6 to 1.1 eV too narrow, and can close."], "caution": "Some of these results are doubtful; see the notes after them.", "structure": {"cell": {"a": 11.06, "b": 8.575, "c": 6.36}, "sites": [["Ag", "8b", 0.1581, 0.1452, 0], ["Te", "4a", 0, 0.2896, 0.4658], ["S", "4a", 0, 0.3168, 0.838], ["S", "8b", 0.1772, 0.1384, 0.4011]], "relaxed_in": "r²SCAN+rVV10", "starting_structure": "a calculated one from the Alexandria database", "slab": {"atoms": 60, "thickness_A": 21.4, "surface_cell": {"a": 6.36, "b": 11.06, "gamma": 90.0}}}, "values": {"surface_energy_J_per_m2": 0.23, "ionisation_energy_eV": 6.11, "electron_affinity_eV": 4.48, "ionisation_energy_hse06_eV": 6.57, "electron_affinity_hse06_eV": 4.3, "gap_at_face_eV": 1.16, "filled_surface_states_above_valence_top_eV": 0.47, "tensile_surface_stress_averaged_over_directions_N_per_m": -0.6, "outer_atoms_move_out_from_slab_middle_A": {"Ag": -0.97, "S": 0.01}}, "ground_state": {"method": "r²SCAN+rVV10", "program": "dft", "energy_above_hull_meV_per_atom": 56, "magnetic_order": "none"}, "notes_on_the_results": {"notes": ["Relaxing moves S atoms by up to 1.6 Å, so the values are of a face that has rearranged, and may no longer end as it was cut.", "Another cut of this face gives 0.24 J/m².", "The remaining notes are on the crystal's structure and ground state.", "The crystal lies 56 meV per atom above another structure of this formula, a measured one (COD 1509712) in space group Cc."]}, "run_times": {"this_property": ["The learned potential PET-OMat, first guess at the structure, which DFT may not use (12 atoms): 12 s on 4 vCPUs (AMD EPYC).", "The learned potential PET-OMat, screening and relaxations of candidate slabs, 3 runs (at most 128 atoms): from 71 s (1 face) to 5.2 min (12 faces) on 16 vCPUs (AMD EPYC), summing to 7.7 min.", "r²SCAN+rVV10 relaxation in a fixed cell, 8 runs (cell with vacuum): from 18 s (24 atoms, 6 k-points, 7 steps) to 63 s (60 atoms, 6 k-points, 8 steps) on 16 vCPUs, summing to 4.7 min.", "r²SCAN+rVV10 single point, 7 runs (cell with vacuum): from 15 s (24 atoms, 12 k-points) to 35 s (60 atoms, 8 k-points) on 16 vCPUs (AMD EPYC), summing to 2.6 min.", "r²SCAN+rVV10 single point, 8 runs: from 10 s (24 atoms, 4 k-points, cell with vacuum) to 51 s (24 atoms, 12 k-points, cell with vacuum) on 4 vCPUs, summing to 3.0 min.", "r²SCAN+rVV10 single point with band energies, 4 runs (cell with vacuum): from 34 s (36 atoms, 12 k-points, bands at 16 k-points) to 2.4 min (60 atoms, 8 k-points, bands at 14 k-points) on 16 vCPUs, summing to 4.7 min.", "r²SCAN+rVV10 single point with band energies, 2 runs (12 atoms, 36 k-points, bands at 1 k-point): 16 s each on 4 vCPUs (Intel Xeon).", "HSE06 single point with band energies (12 atoms, 36 k-points, bands at 5 k-points): 23 s on 16 vCPUs (AMD EPYC).", "HSE06 single point, 4 runs (4 k-points, cell with vacuum): from 21 s (24 atoms) to 77 s (36 atoms) on 16 vCPUs (AMD EPYC), summing to 2.9 min.", "Together these used 6.4 vCPU-hours.", "These runs were for 4 cuts of its faces together."]}}